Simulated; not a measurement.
{"material": "amorphous Si₀.₉Y₀.₁O₁.₉₅ on 4H-SiC", "family": "amorphous insulators on GaN and silicon carbide", "design": {"channel": "4H-SiC", "host": "Si", "guest": "Y", "share": 0.1, "nitrogen": 0}, "what": "one periodic stack of amorphous Si₀.₉Y₀.₁O₁.₉₅ and 4H-SiC(0001), with two interfaces", "formula": "Y4C120H24O82Si152", "method": "Quenched from the melt with the learned potential PET-MAD, and partly relaxed in r²SCAN with the channel's inner planes held. The barriers use this stack's line-up, HSE06 edges for the channel, and dielectric-dependent PBE0 edges for the vibrating glass. The channel is two mirrored halves, whose backs are capped with hydrogen and face each other across a gap.", "check_against_measurements": {"summary": "Barriers for holes were compared with 18 photoemission values from three groups, mostly of simple oxides on GaN. A change of insulator within one group's values was 0.63 eV off, against 1.03 eV for predicting no change, but among the metal oxides alone it was hardly better than predicting no change. Barriers for electrons failed the same check (1.6 eV off, no better than no change), and oxynitrides, the interface's own dipole and the other properties are unchecked.", "properties": {"barrier for holes": {"bar": "missed, with an error in a change of 0.63 eV, where 0.5 was allowed and predicting no change gives 1.03", "least_change_taken_as_resolved": "0.65 eV"}}, "failed": {"barrier for electrons": "an error in a change of 1.63 eV, against a bar of 0.50 and 1.60 for predicting no change"}}, "known_limit": "Against 12 measured cases on GaN and SiC, ten of this method's conduction edges were within about 0.8 eV, as often high as low. MgO's was about 3 eV too low, and that of an oxide of Al and Ti 1.5 eV too high. So a change in the barrier for electrons between insulators was no better than predicting none.", "caveats": ["By our own rule, a cell is partly crystallised if its cations' strongest Bragg peak is over half a perfect crystal's. Glassy ones have 0.15 to 0.4 of it, and some lie between.", "The hybrid's gaps of these glasses can miss those of real films by about 2 eV either way. Silica's is 9.9 eV against a measured 8.9 (Afanas'ev and Stesmans, 2000), and MgO's barriers on GaN are 2.3 eV for holes and 0.1 for electrons, against a measured 1.2 and 2.8 (Supardan and colleagues, 2019)."], "against_photoemission": "This very pair wasn't compared. In the check's SiO₂ on 4H-SiC, the insulator's conduction edge over the channel's valence edge is 0.13 eV above one group's measured value, and the barrier for holes is 0.88 eV above one group's measured value. This design may miss by another amount.", "quench_ps": 13.8, "partly_crystallised": false, "strongest_bragg_peak_of_the_cations": 0.203, "barriers_ev": {"electrons": 3.173, "holes": 2.544}, "r2scan_gap_at_one_k_point_ev": 2.203, "largest_force_left_ev_angstrom": 0.039, "structure_from_learned_potential": {"lattice_angstrom": [[9.228, 5.328, 0.0], [-9.228, 5.328, 0.0], [0.0, 0.0, 46.471]], "sites_fractional": [["Si", 0.0107, 0.4996, 0.5925], ["Si", 0.1647, 0.8291, 0.5867], ["Si", 0.0102, 0.9988, 0.5919], ["Si", 0.1684, 0.3335, 0.5879], ["Si", 0.337, 0.67, 0.588], ["Si", 0.3359, 0.1726, 0.5868], ["Si", 0.4992, 0.5025, 0.587], ["Si", 0.6612, 0.8373, 0.591], ["Si", 0.4959, 0.0072, 0.5888], ["Si", 0.6653, 0.3376, 0.5895], ["Si", 0.8294, 0.6736, 0.5927], ["Si", 0.8299, 0.1694, 0.5914], ["C", 0.1681, 0.664, 0.5756], ["C", 0.3298, 0.0016, 0.575], ["C", 0.1661, 0.1664, 0.5756], ["C", 0.3332, 0.5022, 0.5747], ["C", 0.5002, 0.8406, 0.5757], ["C", 0.5027, 0.3377, 0.5736], ["C", 0.6659, 0.6723, 0.5766], ["C", 0.8368, 0.0015, 0.58], ["C", 0.6661, 0.1703, 0.5763], ["C", 0.8392, 0.5056, 0.5802], ["C", 0.9969, 0.8313, 0.576], ["C", 0.9983, 0.3319, 0.5766], ["Si", 0.1663, 0.6652, 0.5352], ["Si", 0.333, 0.0004, 0.5348], ["Si", 0.1658, 0.166, 0.5352], ["Si", 0.3332, 0.5004, 0.5347], ["Si", 0.5003, 0.8348, 0.5352], ["Si", 0.5006, 0.334, 0.5343], ["Si", 0.6672, 0.6682, 0.5357], ["Si", 0.8344, 0.0004, 0.5369], ["Si", 0.6668, 0.1675, 0.5356], ["Si", 0.8351, 0.5018, 0.5369], ["Si", 0.9985, 0.8328, 0.5356], ["Si", 0.999, 0.3331, 0.5358], ["C", 0.1667, 0.5, 0.5221], ["C", 0.3333, 0.8333, 0.5221], ["C", 0.1667, 1.0, 0.5221], ["C", 0.3333, 0.3333, 0.5221], ["C", 0.5, 0.6667, 0.5221], ["C", 0.5, 0.1667, 0.5221], ["C", 0.6667, 0.5, 0.5221], ["C", 0.8333, 0.8333, 0.5221], ["C", 0.6667, 1.0, 0.5221], ["C", 0.8333, 0.3333, 0.5221], ["C", 0.0, 0.6667, 0.5221], ["C", 0.0, 0.1667, 0.5221], ["Si", 0.1667, 0.5, 0.4813], ["Si", 0.3333, 0.8333, 0.4813], ["Si", 0.1667, 1.0, 0.4813], ["Si", 0.3333, 0.3333, 0.4813], ["Si", 0.5, 0.6667, 0.4813], ["Si", 0.5, 0.1667, 0.4813], ["Si", 0.6667, 0.5, 0.4813], ["Si", 0.8333, 0.8333, 0.4813], ["Si", 0.6667, 1.0, 0.4813], ["Si", 0.8333, 0.3333, 0.4813], ["Si", 0.0, 0.6667, 0.4813], ["Si", 0.0, 0.1667, 0.4813], ["C", 0.1667, 0.6667, 0.4678], ["C", 0.3333, 0.0, 0.4678], ["C", 0.1667, 0.1667, 0.4678], ["C", 0.3333, 0.5, 0.4678], ["C", 0.5, 0.8333, 0.4678], ["C", 0.5, 0.3333, 0.4678], ["C", 0.6667, 0.6667, 0.4678], ["C", 0.8333, 0.0, 0.4678], ["C", 0.6667, 0.1667, 0.4678], ["C", 0.8333, 0.5, 0.4678], ["C", 0.0, 0.8333, 0.4678], ["C", 0.0, 0.3333, 0.4678], ["Si", 0.1667, 0.6667, 0.4271], ["Si", 0.3333, 0.0, 0.4271], ["Si", 0.1667, 0.1667, 0.4271], ["Si", 0.3333, 0.5, 0.4271], ["Si", 0.5, 0.8333, 0.4271], ["Si", 0.5, 0.3333, 0.4271], ["Si", 0.6667, 0.6667, 0.4271], ["Si", 0.8333, 0.0, 0.4271], ["Si", 0.6667, 0.1667, 0.4271], ["Si", 0.8333, 0.5, 0.4271], ["Si", 0.0, 0.8333, 0.4271], ["Si", 0.0, 0.3333, 0.4271], ["C", 1.0, 0.5, 0.4137], ["C", 0.1667, 0.8333, 0.4137], ["C", 0.0, 0.0, 0.4137], ["C", 0.1667, 0.3333, 0.4137], ["C", 0.3333, 0.6667, 0.4137], ["C", 0.3333, 0.1667, 0.4137], ["C", 0.5, 0.5, 0.4137], ["C", 0.6667, 0.8333, 0.4137], ["C", 0.5, 1.0, 0.4137], ["C", 0.6667, 0.3333, 0.4137], ["C", 0.8333, 0.6667, 0.4137], ["C", 0.8333, 0.1667, 0.4137], ["Si", 1.0, 0.5, 0.373], ["Si", 0.1667, 0.8333, 0.373], ["Si", 0.0, 0.0, 0.373], ["Si", 0.1667, 0.3333, 0.373], ["Si", 0.3333, 0.6667, 0.373], ["Si", 0.3333, 0.1667, 0.373], ["Si", 0.5, 0.5, 0.373], ["Si", 0.6667, 0.8333, 0.373], ["Si", 0.5, 1.0, 0.373], ["Si", 0.6667, 0.3333, 0.373], ["Si", 0.8333, 0.6667, 0.373], ["Si", 0.8333, 0.1667, 0.373], ["C", 0.1667, 0.6667, 0.3594], ["C", 0.3333, 0.0, 0.3594], ["C", 0.1667, 0.1667, 0.3594], ["C", 0.3333, 0.5, 0.3594], ["C", 0.5, 0.8333, 0.3594], ["C", 0.5, 0.3333, 0.3594], ["C", 0.6667, 0.6667, 0.3594], ["C", 0.8333, 0.0, 0.3594], ["C", 0.6667, 0.1667, 0.3594], ["C", 0.8333, 0.5, 0.3594], ["C", 0.0, 0.8333, 0.3594], ["C", 0.0, 0.3333, 0.3594], ["H", 0.1667, 0.6667, 0.3364], ["H", 0.3333, 0.0, 0.3364], ["H", 0.1667, 0.1667, 0.3364], ["H", 0.3333, 0.5, 0.3364], ["H", 0.5, 0.8333, 0.3364], ["H", 0.5, 0.3333, 0.3364], ["H", 0.6667, 0.6667, 0.3364], ["H", 0.8333, 0.0, 0.3364], ["H", 0.6667, 0.1667, 0.3364], ["H", 0.8333, 0.5, 0.3364], ["H", 0.0, 0.8333, 0.3364], ["H", 0.0, 0.3333, 0.3364], ["Si", 0.0008, 0.5137, 0.9961], ["Si", 0.1764, 0.837, 0.998], ["Si", 0.0007, 0.9949, 0.998], ["Si", 0.1679, 0.3349, 0.9989], ["Si", 0.3335, 0.6654, 0.9997], ["Si", 0.3334, 0.1705, 0.9992], ["Si", 0.495, 0.4978, 0.0004], ["Si", 0.6639, 0.8342, 0.0075], ["Si", 0.5015, 0.0048, 0.0024], ["Si", 0.6646, 0.3322, 0.0001], ["Si", 0.8304, 0.6705, 0.0], ["Si", 0.8301, 0.1706, 0.9985], ["C", 0.1678, 0.6679, 0.013], ["C", 0.3354, 0.0057, 0.0136], ["C", 0.1628, 0.1646, 0.0126], ["C", 0.3315, 0.4994, 0.0142], ["C", 0.4986, 0.8356, 0.0146], ["C", 0.5001, 0.3345, 0.0138], ["C", 0.6621, 0.666, 0.0141], ["C", 0.8345, 0.0023, 0.0117], ["C", 0.6687, 0.1694, 0.015], ["C", 0.8309, 0.5026, 0.0121], ["C", 0.0026, 0.8325, 0.0127], ["C", 0.9993, 0.3388, 0.01], ["Si", 0.1659, 0.6661, 0.0535], ["Si", 0.3331, 0.0013, 0.0541], ["Si", 0.166, 0.1658, 0.0536], ["Si", 0.3321, 0.4991, 0.0542], ["Si", 0.499, 0.8334, 0.0554], ["Si", 0.4996, 0.3329, 0.0542], ["Si", 0.6655, 0.6656, 0.0551], ["Si", 0.8345, 0.0014, 0.0543], ["Si", 0.6672, 0.1678, 0.0548], ["Si", 0.8337, 0.5008, 0.0534], ["Si", 0.0015, 0.8333, 0.0535], ["Si", 0.0001, 0.3356, 0.0527], ["C", 0.1667, 0.5, 0.0676], ["C", 0.3333, 0.8333, 0.0676], ["C", 0.1667, 1.0, 0.0676], ["C", 0.3333, 0.3333, 0.0676], ["C", 0.5, 0.6667, 0.0676], ["C", 0.5, 0.1667, 0.0676], ["C", 0.6667, 0.5, 0.0676], ["C", 0.8333, 0.8333, 0.0676], ["C", 0.6667, 1.0, 0.0676], ["C", 0.8333, 0.3333, 0.0676], ["C", 0.0, 0.6667, 0.0676], ["C", 0.0, 0.1667, 0.0676], ["Si", 0.1667, 0.5, 0.1084], ["Si", 0.3333, 0.8333, 0.1084], ["Si", 0.1667, 1.0, 0.1084], ["Si", 0.3333, 0.3333, 0.1084], ["Si", 0.5, 0.6667, 0.1084], ["Si", 0.5, 0.1667, 0.1084], ["Si", 0.6667, 0.5, 0.1084], ["Si", 0.8333, 0.8333, 0.1084], ["Si", 0.6667, 1.0, 0.1084], ["Si", 0.8333, 0.3333, 0.1084], ["Si", 0.0, 0.6667, 0.1084], ["Si", 0.0, 0.1667, 0.1084], ["C", 0.1667, 0.6667, 0.1219], ["C", 0.3333, 0.0, 0.1219], ["C", 0.1667, 0.1667, 0.1219], ["C", 0.3333, 0.5, 0.1219], ["C", 0.5, 0.8333, 0.1219], ["C", 0.5, 0.3333, 0.1219], ["C", 0.6667, 0.6667, 0.1219], ["C", 0.8333, 0.0, 0.1219], ["C", 0.6667, 0.1667, 0.1219], ["C", 0.8333, 0.5, 0.1219], ["C", 0.0, 0.8333, 0.1219], ["C", 0.0, 0.3333, 0.1219], ["Si", 0.1667, 0.6667, 0.1626], ["Si", 0.3333, 0.0, 0.1626], ["Si", 0.1667, 0.1667, 0.1626], ["Si", 0.3333, 0.5, 0.1626], ["Si", 0.5, 0.8333, 0.1626], ["Si", 0.5, 0.3333, 0.1626], ["Si", 0.6667, 0.6667, 0.1626], ["Si", 0.8333, 0.0, 0.1626], ["Si", 0.6667, 0.1667, 0.1626], ["Si", 0.8333, 0.5, 0.1626], ["Si", 0.0, 0.8333, 0.1626], ["Si", 0.0, 0.3333, 0.1626], ["C", 1.0, 0.5, 0.176], ["C", 0.1667, 0.8333, 0.176], ["C", 0.0, 0.0, 0.176], ["C", 0.1667, 0.3333, 0.176], ["C", 0.3333, 0.6667, 0.176], ["C", 0.3333, 0.1667, 0.176], ["C", 0.5, 0.5, 0.176], ["C", 0.6667, 0.8333, 0.176], ["C", 0.5, 1.0, 0.176], ["C", 0.6667, 0.3333, 0.176], ["C", 0.8333, 0.6667, 0.176], ["C", 0.8333, 0.1667, 0.176], ["Si", 1.0, 0.5, 0.2167], ["Si", 0.1667, 0.8333, 0.2167], ["Si", 0.0, 0.0, 0.2167], ["Si", 0.1667, 0.3333, 0.2167], ["Si", 0.3333, 0.6667, 0.2167], ["Si", 0.3333, 0.1667, 0.2167], ["Si", 0.5, 0.5, 0.2167], ["Si", 0.6667, 0.8333, 0.2167], ["Si", 0.5, 1.0, 0.2167], ["Si", 0.6667, 0.3333, 0.2167], ["Si", 0.8333, 0.6667, 0.2167], ["Si", 0.8333, 0.1667, 0.2167], ["C", 0.1667, 0.6667, 0.2303], ["C", 0.3333, 0.0, 0.2303], ["C", 0.1667, 0.1667, 0.2303], ["C", 0.3333, 0.5, 0.2303], ["C", 0.5, 0.8333, 0.2303], ["C", 0.5, 0.3333, 0.2303], ["C", 0.6667, 0.6667, 0.2303], ["C", 0.8333, 0.0, 0.2303], ["C", 0.6667, 0.1667, 0.2303], ["C", 0.8333, 0.5, 0.2303], ["C", 0.0, 0.8333, 0.2303], ["C", 0.0, 0.3333, 0.2303], ["H", 0.1667, 0.6667, 0.2533], ["H", 0.3333, 0.0, 0.2533], ["H", 0.1667, 0.1667, 0.2533], ["H", 0.3333, 0.5, 0.2533], ["H", 0.5, 0.8333, 0.2533], ["H", 0.5, 0.3333, 0.2533], ["H", 0.6667, 0.6667, 0.2533], ["H", 0.8333, 0.0, 0.2533], ["H", 0.6667, 0.1667, 0.2533], ["H", 0.8333, 0.5, 0.2533], ["H", 0.0, 0.8333, 0.2533], ["H", 0.0, 0.3333, 0.2533], ["O", 0.6754, 0.1403, 0.7242], ["Si", 0.1144, 0.8968, 0.6445], ["Si", 0.5724, 0.4505, 0.6934], ["Si", 0.8925, 0.5015, 0.8733], ["O", 0.9505, 0.0919, 0.7189], ["O", 0.5208, 0.1136, 0.6799], ["O", 0.9224, 0.6405, 0.7841], ["O", 0.5283, 0.138, 0.7773], ["O", 0.7122, 0.5828, 0.6782], ["O", 0.0482, 0.5597, 0.8578], ["Si", 0.3785, 0.5654, 0.6925], ["Si", 0.0203, 0.6278, 0.9294], ["Y", 0.6327, 0.127, 0.8727], ["O", 0.0507, 0.9953, 0.8091], ["O", 0.2653, 0.9955, 0.661], ["O", 0.1377, 0.3604, 0.7341], ["O", 0.4913, 0.4924, 0.804], ["O", 0.0039, 0.2792, 0.6654], ["O", 0.6302, 0.8384, 0.6261], ["Si", 0.0415, 0.1942, 0.746], ["O", 0.8441, 0.6176, 0.8628], ["O", 0.7802, 0.3405, 0.864], ["O", 0.9496, 0.1925, 0.7744], ["O", 0.7615, 0.1972, 0.8091], ["O", 0.9949, 0.5468, 0.9618], ["Si", 0.7984, 0.7336, 0.8554], ["O", 0.7988, 0.3664, 0.7654], ["O", 0.9683, 0.8832, 0.7582], ["O", 0.36, 0.2005, 0.8162], ["O", 0.3607, 0.6795, 0.9661], ["O", 0.4843, 0.0227, 0.6236], ["Si", 0.8323, 0.2, 0.6609], ["O", 0.3512, 0.6725, 0.6231], ["O", 0.4817, 0.4806, 0.9656], ["O", 0.6795, 0.868, 0.7215], ["Y", 0.3663, 0.8262, 0.9347], ["O", 0.6058, 0.1232, 0.9187], ["O", 0.3473, 0.3587, 0.9168], ["Si", 0.8931, 0.8205, 0.9433], ["O", 0.8128, 0.6982, 0.6273], ["O", 0.5203, 0.0146, 0.9673], ["O", 0.4962, 0.488, 0.622], ["O", 0.2479, 0.4912, 0.6697], ["O", 0.7821, 0.8463, 0.9239], ["O", 0.8009, 0.1636, 0.9635], ["Y", 0.5113, 0.9185, 0.7145], ["Si", 0.3666, 0.7148, 0.7927], ["Si", 0.1075, 0.0012, 0.7768], ["O", 0.8408, 0.868, 0.6779], ["O", 0.525, 0.7471, 0.8032], ["Si", 0.8338, 0.728, 0.6631], ["O", 0.4636, 0.3619, 0.8552], ["O", 0.37, 0.9868, 0.7314], ["O", 0.2354, 0.9655, 0.7799], ["O", 0.7547, 0.0451, 0.677], ["O", 0.3176, 0.6315, 0.7174], ["O", 0.7809, 0.3046, 0.6758], ["Si", 0.0246, 0.0439, 0.8401], ["O", 0.4966, 0.7396, 0.9092], ["Si", 0.6542, 0.2338, 0.7006], ["O", 0.0486, 0.489, 0.6271], ["Si", 0.6807, 0.2634, 0.7894], ["Si", 0.6122, 0.6617, 0.7995], ["O", 0.5082, 0.6861, 0.6724], ["Y", 0.4129, 0.5205, 0.8847], ["O", 0.1609, 0.8137, 0.6212], ["O", 0.3365, 0.1958, 0.9642], ["O", 0.8995, 0.5047, 0.9083], ["O", 0.4105, 0.0878, 0.8649], ["O", 0.1933, 0.3372, 0.9642], ["O", 0.1746, 0.6758, 0.916], ["Si", 0.4981, 0.3627, 0.8195], ["Si", 0.2002, 0.5274, 0.743], ["O", 0.6579, 0.3049, 0.9651], ["Si", 0.1504, 0.5294, 0.8371], ["Si", 0.8111, 0.9664, 0.701], ["Si", 0.9132, 0.5326, 0.7576], ["O", 0.645, 0.3657, 0.8101], ["O", 0.7009, 0.9714, 0.8816], ["Si", 0.4186, 0.0046, 0.6559], ["O", 0.4583, 0.4897, 0.7085], ["O", 0.2528, 0.6781, 0.8183], ["Si", 0.8543, 0.7148, 0.762], ["O", 0.8507, 0.6106, 0.7353], ["O", 0.2983, 0.5745, 0.7714], ["O", 0.1797, 0.3379, 0.6226], ["O", 0.0657, 0.5563, 0.7457], ["O", 0.4706, 0.3402, 0.6683], ["O", 0.4041, 0.856, 0.7737], ["O", 0.6612, 0.702, 0.8765], ["Si", 0.4909, 0.3429, 0.6348], ["O", 0.175, 0.1314, 0.8585], ["O", 0.3538, 0.1974, 0.6215], ["Si", 0.3836, 0.9948, 0.7652], ["Si", 0.3391, 0.3414, 0.9504], ["O", 0.637, 0.3412, 0.6242], ["Si", 0.3412, 0.1755, 0.8518], ["Si", 0.4829, 0.7661, 0.6455], ["O", 0.923, 0.9009, 0.8591], ["Si", 0.6541, 0.1618, 0.9509], ["O", 0.8092, 0.1778, 0.6259], ["O", 0.9839, 0.9695, 0.9629], ["O", 0.6188, 0.3556, 0.7127], ["O", 0.0033, 0.7729, 0.666], ["O", 0.6934, 0.685, 0.769], ["O", 0.9876, 0.7652, 0.9264], ["Si", 0.665, 0.8297, 0.8989], ["O", 0.4247, 0.8578, 0.665], ["O", 0.1553, 0.1486, 0.7588], ["O", 0.0494, 0.9864, 0.6263], ["O", 0.8046, 0.6871, 0.9661], ["Si", 0.1225, 0.4092, 0.6462], ["O", 0.209, 0.8489, 0.9646], ["O", 0.2544, 0.4901, 0.8549], ["Si", 0.9312, 0.235, 0.8073], ["O", 0.047, 0.4038, 0.8133], ["O", 0.9495, 0.1406, 0.8328], ["O", 0.738, 0.7136, 0.8231]]}, "structure_after_r2scan": {"lattice_angstrom": [[9.228, 5.328, 0.0], [-9.228, 5.328, 0.0], [0.0, 0.0, 46.471]], "sites_fractional": [["Si", 0.0108, 0.4976, 0.5926], ["Si", 0.1655, 0.8275, 0.5869], ["Si", 0.0104, 0.9964, 0.592], ["Si", 0.168, 0.3311, 0.588], ["Si", 0.3372, 0.6675, 0.5881], ["Si", 0.3357, 0.17, 0.587], ["Si", 0.4991, 0.4998, 0.5873], ["Si", 0.6618, 0.8347, 0.5912], ["Si", 0.4963, 0.0045, 0.5891], ["Si", 0.6661, 0.3352, 0.5895], ["Si", 0.8299, 0.6704, 0.5926], ["Si", 0.8306, 0.1668, 0.5916], ["C", 0.1687, 0.6625, 0.5757], ["C", 0.3305, 0.9997, 0.5751], ["C", 0.1663, 0.1645, 0.5757], ["C", 0.3332, 0.4997, 0.5749], ["C", 0.5006, 0.8383, 0.5759], ["C", 0.5029, 0.3356, 0.5738], ["C", 0.6659, 0.6698, 0.5768], ["C", 0.8371, 0.9995, 0.5802], ["C", 0.6667, 0.168, 0.5766], ["C", 0.8395, 0.5035, 0.5801], ["C", 0.9974, 0.8293, 0.5761], ["C", 0.9983, 0.3298, 0.5766], ["Si", 0.1664, 0.6649, 0.5353], ["Si", 0.333, 0.0001, 0.5349], ["Si", 0.1658, 0.1655, 0.5353], ["Si", 0.3332, 0.4999, 0.5349], ["Si", 0.5002, 0.8344, 0.5354], ["Si", 0.5006, 0.3337, 0.5344], ["Si", 0.667, 0.6677, 0.5359], ["Si", 0.8345, 0.9998, 0.537], ["Si", 0.6667, 0.167, 0.5358], ["Si", 0.8353, 0.5012, 0.537], ["Si", 0.9985, 0.8324, 0.5357], ["Si", 0.999, 0.3327, 0.5359], ["C", 0.1667, 0.5, 0.5221], ["C", 0.3333, 0.8333, 0.5221], ["C", 0.1667, 1.0, 0.5221], ["C", 0.3333, 0.3333, 0.5221], ["C", 0.5, 0.6667, 0.5221], ["C", 0.5, 0.1667, 0.5221], ["C", 0.6667, 0.5, 0.5221], ["C", 0.8333, 0.8333, 0.5221], ["C", 0.6667, 1.0, 0.5221], ["C", 0.8333, 0.3333, 0.5221], ["C", 0.0, 0.6667, 0.5221], ["C", 0.0, 0.1667, 0.5221], ["Si", 0.1667, 0.5, 0.4813], ["Si", 0.3333, 0.8333, 0.4813], ["Si", 0.1667, 1.0, 0.4813], ["Si", 0.3333, 0.3333, 0.4813], ["Si", 0.5, 0.6667, 0.4813], ["Si", 0.5, 0.1667, 0.4813], ["Si", 0.6667, 0.5, 0.4813], ["Si", 0.8333, 0.8333, 0.4813], ["Si", 0.6667, 1.0, 0.4813], ["Si", 0.8333, 0.3333, 0.4813], ["Si", 0.0, 0.6667, 0.4813], ["Si", 0.0, 0.1667, 0.4813], ["C", 0.1667, 0.6667, 0.4678], ["C", 0.3333, 0.0, 0.4678], ["C", 0.1667, 0.1667, 0.4678], ["C", 0.3333, 0.5, 0.4678], ["C", 0.5, 0.8333, 0.4678], ["C", 0.5, 0.3333, 0.4678], ["C", 0.6667, 0.6667, 0.4678], ["C", 0.8333, 0.0, 0.4678], ["C", 0.6667, 0.1667, 0.4678], ["C", 0.8333, 0.5, 0.4678], ["C", 0.0, 0.8333, 0.4678], ["C", 0.0, 0.3333, 0.4678], ["Si", 0.1667, 0.6667, 0.4271], ["Si", 0.3333, 0.0, 0.4271], ["Si", 0.1667, 0.1667, 0.4271], ["Si", 0.3333, 0.5, 0.4271], ["Si", 0.5, 0.8333, 0.4271], ["Si", 0.5, 0.3333, 0.4271], ["Si", 0.6667, 0.6667, 0.4271], ["Si", 0.8333, 0.0, 0.4271], ["Si", 0.6667, 0.1667, 0.4271], ["Si", 0.8333, 0.5, 0.4271], ["Si", 0.0, 0.8333, 0.4271], ["Si", 0.0, 0.3333, 0.4271], ["C", 1.0, 0.5, 0.4137], ["C", 0.1667, 0.8333, 0.4137], ["C", 0.0, 0.0, 0.4137], ["C", 0.1667, 0.3333, 0.4137], ["C", 0.3333, 0.6667, 0.4137], ["C", 0.3333, 0.1667, 0.4137], ["C", 0.5, 0.5, 0.4137], ["C", 0.6667, 0.8333, 0.4137], ["C", 0.5, 1.0, 0.4137], ["C", 0.6667, 0.3333, 0.4137], ["C", 0.8333, 0.6667, 0.4137], ["C", 0.8333, 0.1667, 0.4137], ["Si", 1.0, 0.5, 0.373], ["Si", 0.1667, 0.8333, 0.373], ["Si", 0.0, 0.0, 0.373], ["Si", 0.1667, 0.3333, 0.373], ["Si", 0.3333, 0.6667, 0.373], ["Si", 0.3333, 0.1667, 0.373], ["Si", 0.5, 0.5, 0.373], ["Si", 0.6667, 0.8333, 0.373], ["Si", 0.5, 1.0, 0.373], ["Si", 0.6667, 0.3333, 0.373], ["Si", 0.8333, 0.6667, 0.373], ["Si", 0.8333, 0.1667, 0.373], ["C", 0.1667, 0.6667, 0.3594], ["C", 0.3333, 0.0, 0.3594], ["C", 0.1667, 0.1667, 0.3594], ["C", 0.3333, 0.5, 0.3594], ["C", 0.5, 0.8333, 0.3594], ["C", 0.5, 0.3333, 0.3594], ["C", 0.6667, 0.6667, 0.3594], ["C", 0.8333, 0.0, 0.3594], ["C", 0.6667, 0.1667, 0.3594], ["C", 0.8333, 0.5, 0.3594], ["C", 0.0, 0.8333, 0.3594], ["C", 0.0, 0.3333, 0.3594], ["H", 0.1667, 0.6667, 0.3364], ["H", 0.3333, 0.0, 0.3364], ["H", 0.1667, 0.1667, 0.3364], ["H", 0.3333, 0.5, 0.3364], ["H", 0.5, 0.8333, 0.3364], ["H", 0.5, 0.3333, 0.3364], ["H", 0.6667, 0.6667, 0.3364], ["H", 0.8333, 0.0, 0.3364], ["H", 0.6667, 0.1667, 0.3364], ["H", 0.8333, 0.5, 0.3364], ["H", 0.0, 0.8333, 0.3364], ["H", 0.0, 0.3333, 0.3364], ["Si", 0.0006, 0.5114, 0.9966], ["Si", 0.176, 0.8354, 0.9981], ["Si", 0.0003, 0.9928, 0.9981], ["Si", 0.1677, 0.3335, 0.9991], ["Si", 0.3337, 0.6644, 0.9999], ["Si", 0.3329, 0.1687, 0.9996], ["Si", 0.4947, 0.4962, 0.0005], ["Si", 0.6636, 0.8329, 0.0074], ["Si", 0.5013, 0.0036, 0.0026], ["Si", 0.6642, 0.3308, 0.0001], ["Si", 0.8302, 0.6687, 0.0005], ["Si", 0.8301, 0.169, 0.9988], ["C", 0.1676, 0.6665, 0.0132], ["C", 0.335, 0.0043, 0.0137], ["C", 0.1621, 0.1631, 0.0127], ["C", 0.3313, 0.4983, 0.0143], ["C", 0.4986, 0.8347, 0.0148], ["C", 0.5003, 0.3333, 0.0139], ["C", 0.6617, 0.6648, 0.0142], ["C", 0.8347, 0.0012, 0.0118], ["C", 0.6684, 0.1682, 0.0151], ["C", 0.8307, 0.5009, 0.0123], ["C", 0.0024, 0.8311, 0.0129], ["C", 0.9995, 0.3374, 0.0102], ["Si", 0.166, 0.6658, 0.0534], ["Si", 0.3332, 0.0013, 0.054], ["Si", 0.1658, 0.1653, 0.0535], ["Si", 0.3321, 0.499, 0.0542], ["Si", 0.4991, 0.8332, 0.0553], ["Si", 0.4997, 0.3327, 0.0541], ["Si", 0.6651, 0.6653, 0.0551], ["Si", 0.8343, 0.0009, 0.0543], ["Si", 0.6671, 0.1676, 0.0547], ["Si", 0.8335, 0.5002, 0.0534], ["Si", 0.0017, 0.833, 0.0535], ["Si", 0.0002, 0.3352, 0.0527], ["C", 0.1667, 0.5, 0.0676], ["C", 0.3333, 0.8333, 0.0676], ["C", 0.1667, 1.0, 0.0676], ["C", 0.3333, 0.3333, 0.0676], ["C", 0.5, 0.6667, 0.0676], ["C", 0.5, 0.1667, 0.0676], ["C", 0.6667, 0.5, 0.0676], ["C", 0.8333, 0.8333, 0.0676], ["C", 0.6667, 1.0, 0.0676], ["C", 0.8333, 0.3333, 0.0676], ["C", 0.0, 0.6667, 0.0676], ["C", 0.0, 0.1667, 0.0676], ["Si", 0.1667, 0.5, 0.1084], ["Si", 0.3333, 0.8333, 0.1084], ["Si", 0.1667, 1.0, 0.1084], ["Si", 0.3333, 0.3333, 0.1084], ["Si", 0.5, 0.6667, 0.1084], ["Si", 0.5, 0.1667, 0.1084], ["Si", 0.6667, 0.5, 0.1084], ["Si", 0.8333, 0.8333, 0.1084], ["Si", 0.6667, 1.0, 0.1084], ["Si", 0.8333, 0.3333, 0.1084], ["Si", 0.0, 0.6667, 0.1084], ["Si", 0.0, 0.1667, 0.1084], ["C", 0.1667, 0.6667, 0.1219], ["C", 0.3333, 0.0, 0.1219], ["C", 0.1667, 0.1667, 0.1219], ["C", 0.3333, 0.5, 0.1219], ["C", 0.5, 0.8333, 0.1219], ["C", 0.5, 0.3333, 0.1219], ["C", 0.6667, 0.6667, 0.1219], ["C", 0.8333, 0.0, 0.1219], ["C", 0.6667, 0.1667, 0.1219], ["C", 0.8333, 0.5, 0.1219], ["C", 0.0, 0.8333, 0.1219], ["C", 0.0, 0.3333, 0.1219], ["Si", 0.1667, 0.6667, 0.1626], ["Si", 0.3333, 0.0, 0.1626], ["Si", 0.1667, 0.1667, 0.1626], ["Si", 0.3333, 0.5, 0.1626], ["Si", 0.5, 0.8333, 0.1626], ["Si", 0.5, 0.3333, 0.1626], ["Si", 0.6667, 0.6667, 0.1626], ["Si", 0.8333, 0.0, 0.1626], ["Si", 0.6667, 0.1667, 0.1626], ["Si", 0.8333, 0.5, 0.1626], ["Si", 0.0, 0.8333, 0.1626], ["Si", 0.0, 0.3333, 0.1626], ["C", 1.0, 0.5, 0.176], ["C", 0.1667, 0.8333, 0.176], ["C", 0.0, 0.0, 0.176], ["C", 0.1667, 0.3333, 0.176], ["C", 0.3333, 0.6667, 0.176], ["C", 0.3333, 0.1667, 0.176], ["C", 0.5, 0.5, 0.176], ["C", 0.6667, 0.8333, 0.176], ["C", 0.5, 1.0, 0.176], ["C", 0.6667, 0.3333, 0.176], ["C", 0.8333, 0.6667, 0.176], ["C", 0.8333, 0.1667, 0.176], ["Si", 1.0, 0.5, 0.2167], ["Si", 0.1667, 0.8333, 0.2167], ["Si", 0.0, 0.0, 0.2167], ["Si", 0.1667, 0.3333, 0.2167], ["Si", 0.3333, 0.6667, 0.2167], ["Si", 0.3333, 0.1667, 0.2167], ["Si", 0.5, 0.5, 0.2167], ["Si", 0.6667, 0.8333, 0.2167], ["Si", 0.5, 1.0, 0.2167], ["Si", 0.6667, 0.3333, 0.2167], ["Si", 0.8333, 0.6667, 0.2167], ["Si", 0.8333, 0.1667, 0.2167], ["C", 0.1667, 0.6667, 0.2303], ["C", 0.3333, 0.0, 0.2303], ["C", 0.1667, 0.1667, 0.2303], ["C", 0.3333, 0.5, 0.2303], ["C", 0.5, 0.8333, 0.2303], ["C", 0.5, 0.3333, 0.2303], ["C", 0.6667, 0.6667, 0.2303], ["C", 0.8333, 0.0, 0.2303], ["C", 0.6667, 0.1667, 0.2303], ["C", 0.8333, 0.5, 0.2303], ["C", 0.0, 0.8333, 0.2303], ["C", 0.0, 0.3333, 0.2303], ["H", 0.1667, 0.6667, 0.2533], ["H", 0.3333, 0.0, 0.2533], ["H", 0.1667, 0.1667, 0.2533], ["H", 0.3333, 0.5, 0.2533], ["H", 0.5, 0.8333, 0.2533], ["H", 0.5, 0.3333, 0.2533], ["H", 0.6667, 0.6667, 0.2533], ["H", 0.8333, 0.0, 0.2533], ["H", 0.6667, 0.1667, 0.2533], ["H", 0.8333, 0.5, 0.2533], ["H", 0.0, 0.8333, 0.2533], ["H", 0.0, 0.3333, 0.2533], ["O", 0.6778, 0.1335, 0.7243], ["Si", 0.1157, 0.8937, 0.6447], ["Si", 0.5749, 0.4431, 0.6936], ["Si", 0.8959, 0.489, 0.8739], ["O", 0.956, 0.0801, 0.7195], ["O", 0.5207, 0.1052, 0.6805], ["O", 0.9235, 0.6246, 0.7854], ["O", 0.5312, 0.123, 0.7781], ["O", 0.7164, 0.5755, 0.6788], ["O", 0.0521, 0.5477, 0.8586], ["Si", 0.3798, 0.5579, 0.6925], ["Si", 0.0196, 0.6203, 0.9298], ["Y", 0.6346, 0.1152, 0.8728], ["O", 0.0535, 0.9793, 0.8099], ["O", 0.2662, 0.9897, 0.6616], ["O", 0.1434, 0.3471, 0.7349], ["O", 0.4934, 0.4758, 0.8037], ["O", 0.0054, 0.2788, 0.6663], ["O", 0.6312, 0.8337, 0.6264], ["Si", 0.0466, 0.181, 0.7468], ["O", 0.8458, 0.6042, 0.8639], ["O", 0.7852, 0.328, 0.8645], ["O", 0.9537, 0.1785, 0.775], ["O", 0.7632, 0.1806, 0.8098], ["O", 0.9943, 0.5422, 0.9623], ["Si", 0.7994, 0.7192, 0.8563], ["O", 0.8012, 0.3518, 0.7665], ["O", 0.973, 0.8679, 0.7591], ["O", 0.361, 0.1853, 0.8168], ["O", 0.3623, 0.6795, 0.9664], ["O", 0.4851, 0.0192, 0.624], ["Si", 0.8342, 0.1945, 0.6612], ["O", 0.3521, 0.6673, 0.6233], ["O", 0.4798, 0.4768, 0.9657], ["O", 0.6837, 0.8606, 0.7218], ["Y", 0.3669, 0.823, 0.9347], ["O", 0.6114, 0.1191, 0.9188], ["O", 0.3453, 0.3499, 0.917], ["Si", 0.8928, 0.815, 0.9437], ["O", 0.8136, 0.6916, 0.6275], ["O", 0.5206, 0.0125, 0.9673], ["O", 0.4956, 0.4835, 0.6224], ["O", 0.251, 0.4867, 0.6694], ["O", 0.7806, 0.8404, 0.9245], ["O", 0.8017, 0.1621, 0.9638], ["Y", 0.5172, 0.912, 0.714], ["Si", 0.3691, 0.6998, 0.7934], ["Si", 0.1114, 0.9866, 0.7777], ["O", 0.8418, 0.8597, 0.6778], ["O", 0.5263, 0.7306, 0.8047], ["Si", 0.8357, 0.7204, 0.663], ["O", 0.4643, 0.348, 0.8556], ["O", 0.3728, 0.9708, 0.7323], ["O", 0.2395, 0.9516, 0.7809], ["O", 0.7608, 0.0399, 0.6776], ["O", 0.3168, 0.6188, 0.7178], ["O", 0.7792, 0.2967, 0.6758], ["Si", 0.0268, 0.0293, 0.8408], ["O", 0.4955, 0.7291, 0.9092], ["Si", 0.6546, 0.2262, 0.701], ["O", 0.0495, 0.4866, 0.6273], ["Si", 0.683, 0.2481, 0.7904], ["Si", 0.6139, 0.6459, 0.8001], ["O", 0.5094, 0.6818, 0.6728], ["Y", 0.4138, 0.5092, 0.8849], ["O", 0.1616, 0.811, 0.6214], ["O", 0.335, 0.192, 0.9646], ["O", 0.9023, 0.4929, 0.9089], ["O", 0.4127, 0.0753, 0.8657], ["O", 0.1927, 0.3341, 0.9644], ["O", 0.175, 0.6716, 0.9166], ["Si", 0.4994, 0.3475, 0.82], ["Si", 0.2042, 0.5138, 0.7437], ["O", 0.6572, 0.3015, 0.9651], ["Si", 0.151, 0.5148, 0.8374], ["Si", 0.8155, 0.9584, 0.7014], ["Si", 0.9163, 0.5176, 0.759], ["O", 0.6461, 0.3486, 0.8113], ["O", 0.7008, 0.9586, 0.8812], ["Si", 0.4193, 0.9985, 0.6561], ["O", 0.4607, 0.483, 0.7084], ["O", 0.2538, 0.6633, 0.8188], ["Si", 0.8582, 0.7001, 0.763], ["O", 0.8556, 0.5961, 0.7364], ["O", 0.304, 0.5607, 0.7719], ["O", 0.175, 0.3306, 0.6228], ["O", 0.0693, 0.5408, 0.7477], ["O", 0.4742, 0.3336, 0.6684], ["O", 0.4076, 0.8424, 0.7752], ["O", 0.6634, 0.6897, 0.8777], ["Si", 0.4919, 0.3386, 0.6348], ["O", 0.1764, 0.1163, 0.8593], ["O", 0.354, 0.1937, 0.6218], ["Si", 0.3869, 0.9795, 0.7661], ["Si", 0.3375, 0.3367, 0.9507], ["O", 0.6382, 0.3382, 0.6243], ["Si", 0.3425, 0.1619, 0.8524], ["Si", 0.4837, 0.76, 0.6455], ["O", 0.9236, 0.8867, 0.8596], ["Si", 0.6556, 0.1594, 0.9511], ["O", 0.812, 0.1725, 0.6264], ["O", 0.9842, 0.9643, 0.9631], ["O", 0.618, 0.3469, 0.7133], ["O", 0.0056, 0.7675, 0.6661], ["O", 0.6981, 0.6732, 0.7699], ["O", 0.9828, 0.7548, 0.9266], ["Si", 0.6641, 0.8185, 0.8991], ["O", 0.4254, 0.8515, 0.6649], ["O", 0.1593, 0.1343, 0.7597], ["O", 0.05, 0.9827, 0.6266], ["O", 0.8038, 0.6834, 0.9666], ["Si", 0.1225, 0.4059, 0.6463], ["O", 0.209, 0.846, 0.9647], ["O", 0.2553, 0.4744, 0.8548], ["Si", 0.9334, 0.2203, 0.8078], ["O", 0.0461, 0.3899, 0.8138], ["O", 0.9534, 0.1271, 0.8333], ["O", 0.7364, 0.6951, 0.8242]]}, "definitions": "The barrier for holes is the channel's valence edge less the insulator's, and that for electrons is the insulator's conduction edge less the channel's. By our own rule, the glass's valence edge passes over one filled level for every 20 anions, which in oxides usually puts it 0.2 to 0.7 eV under the highest, and with nitrogen can put it further. Its conduction edge passes over up to as many empty levels that are spread over fewer than ten atoms.", "run_times": ["r²SCAN and HSE06 on the channel's crystal (8 atoms): 8 s on 16 vCPUs (Intel Xeon).", "melt, quench and vibrations of the glass with PET-MAD, 6 runs (115 atoms): 2,351 to 2,452 s each on 4 vCPUs (AMD EPYC).", "r²SCAN relaxation of the glass in the DFT code, 6 runs (115 atoms): 103 to 440 s each on 16 vCPUs (AMD EPYC).", "levels of the glass in the DFT code, once with HSE06 and twice with dielectric-dependent PBE0, 6 runs (115 atoms): 226 to 365 s each on 16 vCPUs (AMD EPYC).", "melt and quench of the insulator on the channel with PET-MAD, 10 runs (286 atoms): 726 to 3,423 s each on 16 vCPUs (AMD EPYC, Intel Xeon).", "r²SCAN relaxation of the stack in the DFT code, 10 runs (382 atoms): 170 to 627 s each on 16 vCPUs (AMD EPYC, Intel Xeon)."]}